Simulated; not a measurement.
{"formula": "Co2MnGe", "space_group": "P4/mmm", "property": "magnetocrystalline anisotropy and orbital moments", "method": {"name": "r²SCAN with spin–orbit coupling, in the projected form, by second variation, summed by tetrahedra, without the spins' canting", "program": "dft", "known_error": "On 20 ferromagnetic metals in our tests, given their measured structures and orders, it had the measured easy direction for 16 and the anisotropy constant within a factor of two for 10, but another order can reverse its sign. r²SCAN has no unique form for spins that can tilt. On 60 random magnets with small cells, in the DFT code but with smearing, older PAW data and coarser k-meshes, the spin–orbit part in its multicollinear form, which we trust less, differed from the projected form's by a median of 21%, and had the other sign for 6."}, "notes": ["The anisotropy field is 2K/M, the magnetic hardness is √(K/μ₀M²), and the bound on the energy product is for a coercivity as large as that field.", "The anisotropy is for 0 K, and includes the dipolar energy. We haven't tested the orbital moments against measurements.", "The remaining notes are on the crystal's structure and ground state.", "r²SCAN puts the magnetic metals Cr, Fe and Co too low in energy beside many of their compounds, so one that has been made can seem unstable, most of all where that element is among its competing phases.", "r²SCAN can give a metal moments that are too large, or that the real one lacks, and can choose the wrong order."], "values": {"anisotropy_constant_MJ_per_m3": 0.017, "anisotropy_energy_meV_per_magnetic_atom": 0.0017, "easy_axis": "c", "direction_is_clear_of_the_k_point_error": true, "anisotropy_field_T": 0.035, "magnetic_hardness_parameter": 0.12, "bound_on_the_energy_product_kJ_per_m3": 34, "spin_magnetisation_T": 1.26, "orbital_moments_μB": {"spins along c": {"Co": 0.022, "Mn": 0.016}, "spins along a": {"Co": 0.024, "Mn": 0.017}}}, "measured": ["Measured on Co2MnGe (Fm-3m): saturation magnetisation 1.307 T (bulk).", "Measured on Co2MnGe (L21, Fm-3m): saturation magnetisation 1.259 T."], "structure": {"cell": {"a": 3.955, "c": 2.965}, "sites": [["Co", "2e", 0, 0.5, 0.5], ["Mn", "1a", 0, 0, 0], ["Ge", "1c", 0.5, 0.5, 0]], "relaxed_in": "r²SCAN", "starting_structure": "a calculated one from the Open Quantum Materials Database"}, "ground_state": {"method": "r²SCAN", "program": "dft", "energy_above_hull_meV_per_atom": 72, "magnetic_order": "ferromagnetic"}, "notes_on_the_results": {"notes": ["Spin–orbit coupling is added to the collinear state by second variation. In r²SCAN the spin moments within atomic spheres are Co 1.05, Mn 3.17, Ge −0.06 μB. The magnetic atoms are taken to be those of Co and Mn.", "The easy axis is c. Spins at right angles to it, along a, cost 0.0017 meV per magnetic atom more, so K = 0.0175 MJ/m³, to within about 0.0067 from the k-points and how they are summed.", "In meV per magnetic atom, the energy along a less that along c is made of −0.0125 from spin–orbit coupling in second variation with smearing, −0.0006 from removing the smearing and +0.0148 from the dipolar fields between the atoms (without a sample's shape). Half the change in each element's spin–orbit energy is Co −0.0179, Mn +0.0097, Ge −0.0045. That splits what two elements cause together equally between them, and would add up to the first part if second order were exact.", "Orbital moments are means over a site's atoms, projected on orthogonalised (Löwdin) atomic orbitals, in second variation, and positive where parallel to the atom's spin.", "The dipolar part is summed over the spin density of the run without spin–orbit coupling. It leaves out each atom's field on itself, taking an atom to be all the points that lie nearest to it. With touching spheres as the atoms, it would be +0.0141 meV per magnetic atom, in place of +0.0148.", "In its projected form, r²SCAN sees the spin density only along the direction that is being tested, so a tilt of the spins away from that direction has no exchange field. Symmetry lets the spins cant when they lie along some of these directions. The projected form leaves out the energy of that canting, which can exceed the whole anisotropy, and reverse its sign.", "The finest k-mesh has 8,192 points. The directions' energies are summed on it by tetrahedra, which have no smearing but converge more slowly with the k-mesh. The density, the spin and orbital moments and the elements' shares have a Gaussian smearing of 0.1 eV. The PAW data and the cutoff, of 561 eV, are the defaults of the DFT code.", "The remaining notes are on the crystal's structure and ground state.", "The crystal lies 72 meV per atom above another structure of this formula, one from the Materials Project in space group Fm-3m."]}, "run_times": {"this_property": ["r²SCAN single point (4 atoms, 1,024 k-points, spin-polarised): 12 s on 4 vCPUs (Intel Xeon).", "NumPy and SciPy, dipolar sum over the spin density: 2 s on 4 vCPUs (Intel Xeon).", "r²SCAN single point with force-theorem magnetic anisotropy, continued from the converged state (4 atoms, 1,024 k-points, 8,192-point k-mesh for the non-self-consistent bands, spin-polarised): 99 s on 4 vCPUs (Intel Xeon).", "Together these used 7.5 vCPU-minutes."]}}